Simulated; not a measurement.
{"material": "amorphous Hf₅₃Al₂₇Si₂₀ oxide", "nominal_atomic_percent": {"Al": 9.42, "Hf": 18.5, "O": 65.1, "Si": 6.98}, "how_its_cells_were_made": "The learned potential PET-MAD-S 1.6 cooled 6 melts of about 102 atoms (starting temperature 4000 to 4200 K) at 89 to 93 K/ps, with its pressure corrected to DFT's, to 45% of their starting temperature, and then to 300 K in a few ps. VASP, in r²SCAN+rVV10 without spin, then relaxed each glass's atoms and volume at 0 K. Springs kept the hot anions from pairing. So fast a quench leaves more disorder than a real glass has, and the composition may really crystallise or unmix.", "cells": 6, "density": {"method": "The volume that VASP's r²SCAN+rVV10 gave after the learned potential's quench.", "known_error": "It was 4% from the measured density (root mean square) in 45 oxide glasses and dense films.", "g_per_cm3": 6.48}, "thermal_conductivity": {"method": "Calculated by the harmonic theory of Allen and Feldman, in r²SCAN+rVV10 without spin, by our plane-wave PAW DFT code. That relaxed each cell's atoms again at its volume, to 0.003 eV/Å, and found its force constants by perturbation theory, at 500 eV and Γ. They were interpolated to 4×4×4 wavevectors, with the long-ranged forces of the Born charges. A mode's diffusivity sums its couplings to the others by the heat flux, and we gave that sum's delta function a Gaussian's standard deviation of 1.3 meV, which is four spacings of the lower half of the modes. The modes have Bose–Einstein statistics, and the structure is frozen at every temperature. Anharmonicity, the long free paths of sound waves, any electrons' heat and a film's interfaces are left out.", "known_error": "It usually reads low, and it failed its check on films. For about 55 bulk oxide glasses at room temperature, it gave a median 0.8 of the measured value, and 0.65 to 1.1 for eight in ten. About a quarter of those were measured as diffusivities, which we multiplied by our own heat capacities. For 19 oxide and nitride films the median was 0.8 too, but that range was 0.5 to 1.6, and it predicted the changes between one laboratory's films no better than assuming none. In–Zn and In–Ga–Zn oxides read 0.45 to 0.75, and no oxide of Hf or Zr could be checked. Other temperatures are nearly unchecked, and the cold values can be much lower still, as Si₃N₄'s was at 100 K.", "numerical_tests": "In tests on three to fourteen oxide cells each, other k-points, a higher cutoff or HSE06 moved the value at 300 K by under 2%. Twice the atoms moved Al₂O₃'s by 2%, and SiO₂'s by −1 ± 8%. VASP's force constants, with our own sum, agreed within 3% in two cells.", "at_300_k_w_per_m_k": 0.742, "its_standard_error_over_the_cells": 0.01, "by_cell_at_300_k_w_per_m_k": {"1": 0.749, "2": 0.728, "3": 0.693, "4": 0.756, "5": 0.731, "6": 0.796}, "thermal_diffusivity_at_300_k_mm2_per_s": 0.317, "by_temperature_w_per_m_k": {"100 K": 0.339, "150 K": 0.483, "200 K": 0.595, "250 K": 0.679, "300 K": 0.742, "400 K": 0.824, "500 K": 0.872, "600 K": 0.902}}, "minimum_thermal_conductivity": {"method": "Cahill and Pohl's formula, for comparison, with the speeds of sound from Voigt's averages of VASP's r²SCAN+rVV10 elastic constants. For those a learned potential proposed how the ions follow a strain.", "known_error": "For about 75 oxides and nitrides, the value at 300 K was a median 1.0 times the measured one, and 0.7 to 1.6 for eight in ten. Such cells' Young's moduli average about a fifth under the measured ones, so the speeds are probably a tenth low.", "longitudinal_and_transverse_speeds_km_per_s": [5.01, 2.68], "at_300_k_w_per_m_k": 0.97, "at_high_temperature_w_per_m_k": 1.1}, "thermodynamics": {"method": "Our harmonic sums over the same r²SCAN+rVV10 modes of our DFT code, at constant volume.", "known_error": "They weren't checked against measurements. They leave out anharmonicity, expansion, the glass transition and the configurational entropy.", "heat_capacity_j_per_g_k": {"100 K": 0.137, "150 K": 0.212, "200 K": 0.274, "250 K": 0.323, "300 K": 0.361, "400 K": 0.413, "500 K": 0.444, "600 K": 0.464}, "vibrational_entropy_at_300_k_j_per_k_and_mole_of_atoms": 17.3, "zero_point_energy_mev_per_atom": 80.7}, "vibrations": {"method": "Our sums over the same harmonic r²SCAN+rVV10 modes and Allen–Feldman diffusivities of our DFT code, with the cells pooled. A participation ratio is 1 where all atoms share a mode's energy equally.", "known_error": "They weren't checked against measurements. In four cells of various glasses, VASP's wavenumbers agreed within about 5 cm⁻¹ (root mean square). So small a cell describes the lowest band poorly, and overstates a localised mode's participation ratio.", "columns": ["per cent of the modes", "their mean diffusivity in mm²/s", "per cent of the conductivity at 300 K", "their mean participation ratio at Γ", "per cent of the infrared intensity at Γ, by the Born charges of every cell"], "by_wavenumber_per_cm": {"0 to 100": [7.6, 0.556, 19.0, 0.19, 0.5], "100 to 200": [15.6, 0.331, 22.5, 0.28, 3.6], "200 to 300": [13.6, 0.294, 16.1, 0.39, 8.1], "300 to 400": [13.6, 0.298, 14.7, 0.39, 14.1], "400 to 500": [13.1, 0.278, 11.4, 0.36, 16.1], "500 to 600": [11.0, 0.263, 7.6, 0.31, 15.6], "600 to 700": [7.6, 0.271, 4.5, 0.27, 10.9], "700 to 800": [6.2, 0.217, 2.3, 0.18, 8.6], "800 to 900": [4.9, 0.159, 1.0, 0.12, 7.8], "900 to 1000": [3.9, 0.139, 0.6, 0.09, 7.5], "1000 to 1100": [2.2, 0.156, 0.3, 0.06, 5.5], "1100 to 1200": [0.7, 0.07, 0.0, 0.03, 1.8]}}, "dielectric_response": {"method": "Perturbation theory in r²SCAN+rVV10 by our DFT code, on a shifted 2×2×2 mesh, with the ions' part from the harmonic modes at Γ. One soft mode can dominate that part in a cell, so these are medians over every cell.", "known_error": "These weren't themselves checked against measurements. In 356 oxide cells both constants were a median 2% above those of a method in VASP, whose static constant erred by about 25% against measured oxides. That one was 1.6 to 1.8 times too high for five of nine films with much La or Zr, and only 0.4 to 0.6 of the four highest measured constants, those of Nb₂O₅, SrTa₂O₆, LaLuO₃ and a bismuth borate.", "electronic_dielectric_constant": 3.48, "static_dielectric_constant": 12.1, "mean_born_charges_e": {"Al": 2.93, "Hf": 4.71, "O": -2.13, "Si": 3.43}}, "run_times": ["r²SCAN+rVV10 relaxation, perturbation theory with a field and Allen–Feldman sums in our DFT code, 6 runs (98 to 103 atoms): 538 to 707 s each on 16 vCPUs (AMD EPYC)."]}